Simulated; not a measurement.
{"formula": "BaLa2O2", "space_group": "I4/mmm", "property": "orbital make-up of the electronic states", "method": {"name": "r²SCAN+rVV10, with Löwdin's projections of the states", "program": "our DFT code", "known_error": "In our tests on 61 crystals, our DFT code and VASP agreed within 0.05 eV on a centre and 1 point on a share nine times in ten, but another choice of orbitals often changes a share by 10 to 60% of itself, and typically moves a centre by 0.1 eV, or by 0.3 for an early metal's d and 0.7 for a metal's p."}, "notes": ["Our DFT code projects the states on free atoms' orbitals, made orthogonal by Löwdin's method, and our own script averages over energy, so counts and shares are approximate.", "A shell's centre is the mean energy of the middle 80% of its filled states, over all its element's atoms, and its marks are the means around their 10% and 90% points. Its count includes its share of the bonds, so a formally empty shell has one too.", "What a shell has below the lowest energy that is counted, as in the 2s bands of N, O and F, is left out, so its count can be short.", "Energies are from the Fermi level, and states are counted down to −12 eV, or −17 for Ba 5p. A shell may have gaps between its marks, so its centre is a mean and needn't be a level. Weight in a distant band can pull a mark far out, and the centre too.", "Densities of states are of both spins, and are converged to about 5%, except beside narrow peaks and in dips. Those at the Fermi level are averaged over about 0.1 eV, so beside a steep edge they take in its tail.", "The rest of the states lies in shells that aren't named, such as most elements' outer s, or in no orbital, as between the atoms. Most metals' empty p shells aren't projected on, so their neighbours' counts and shares take in part of that weight.", "The empty d shell of Ba is projected on for the shares, and not for the counts.", "The d shells of Ba and La are wide enough to take in part of the neighbours' states, so their weight in the filled states and at the Fermi level can be too high.", "The f shell of La is empty in the free atom, so its count is mixed in from other states, and its weight in the filled states and at the Fermi level depends much on the projection.", "These states are calculated without spin–orbit coupling, which would split Ba 5p.", "The remaining notes are on the crystal's structure and ground state.", "Without a U, r²SCAN+rVV10 can turn an insulating oxide or halide with moments into a metal.", "r²SCAN+rVV10 can give a metal moments that are too large, or that the real one lacks, and can choose the wrong order."], "structure": {"cell": {"a": 4.203, "c": 18.884}, "sites": [["Ba", "2a", 0, 0, 0], ["La", "4e", 0, 0, 0.3098], ["O", "4d", 0, 0.5, 0.25]], "relaxed_in": "r²SCAN+rVV10", "starting_structure": "a calculated one from the Alexandria database"}, "values": {"filled_shells": {"Ba 5p": {"electrons_per_atom": 6.0, "centre_eV": -14.54, "lower_mark_eV": -14.7, "upper_mark_eV": -14.4}, "La 5d": {"electrons_per_atom": 1.4, "centre_eV": -3.86, "lower_mark_eV": -5.9, "upper_mark_eV": -0.3}, "La 4f": {"electrons_per_atom": 0.2, "centre_eV": -4.44, "lower_mark_eV": -5.8, "upper_mark_eV": -0.5}, "O 2p": {"electrons_per_atom": 4.7, "centre_eV": -5.41, "lower_mark_eV": -5.9, "upper_mark_eV": -4.6}}, "states_at_the_fermi_level_per_eV_per_atom": 0.51, "mean_states_per_eV_per_atom_in_ranges_from_the_fermi_level": {"−1.5 to 0 eV": 0.45, "−0.3 to 0 eV": 0.56, "0 to 0.3 eV": 0.6, "0 to 1.5 eV": 1.04}, "shares_at_the_fermi_level_percent": {"La 5d": 35, "Ba 5d": 32, "La 4f": 5, "O 2p": 2, "the rest": 26}, "states_at_the_fermi_level_per_eV_per_atom_of_its_element": {"Ba 5d": 0.82, "La 5d": 0.44, "La 4f": 0.064, "O 2p": 0.026}}, "ground_state": {"method": "r²SCAN+rVV10", "program": "our DFT code", "energy_above_hull_meV_per_atom": 66, "magnetic_order": "antiferromagnetic"}, "notes_on_the_results": {"notes": ["Within 1.5 eV of the Fermi level the density of states, per eV and atom and averaged over about 0.1 eV, is highest (1.66) at the upper end of that range. Within 1.5 eV of the Fermi level it is lowest (0.24) at the lower end of that range."]}, "run_times": {"this_property": ["Our DFT code, r²SCAN+rVV10 single point with density of states, 8 runs (10 atoms, 1,024-point k-mesh for the density of states, spin-polarised): from 49 s (507 k-points) to 94 s (243 k-points) on 16 vCPUs, summing to 9.9 min.", "Of these, the runs added for the analysis of the shells (methods run: r²SCAN+rVV10) used 78 vCPU-minutes.", "Of these, the runs added for the analysis of the Fermi level (methods run: r²SCAN+rVV10) used 81 vCPU-minutes.", "A calculation may also rest on runs that weren't added for it."]}}